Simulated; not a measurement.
{"title": "Dissociative adsorption, on bare Mo(110): BH₃ monomer dissociates at its bond to H", "sort": "dissociative adsorption", "process": "Steps of this sort occur in chemical vapour and atomic layer deposition. These molecules and this surface are one of many combinations that were calculated for comparison, and need not be a working process.", "equation": "BH₃ → BH₂* + H*", "notation": "A star marks what is bound to the surface. BH₃ arrives as a monomer. Such compounds can form dimers or chains, and the energies leave out what it takes to part those.", "surface": "bare Mo(110)", "molecules": ["BH₃, borane"], "series": [{"series": "on several surfaces: BH₃ monomer dissociates at its bond to H", "what_changes": "the surface", "here": "bare Mo(110)"}, {"series": "on bare Mo(110): BL₃ dissociates at its bond to L", "what_changes": "the ligand L", "here": "H (monomer)"}], "method": {"slab": "The slab was cut from the bulk crystal, with 4 atomic layers. The lowest 2 are held at the bulk's places. The cell has r²SCAN+rVV10's own lattice constants. For this record DFT relaxed all but the 32 held atoms of the slab's 64 (Mo₆₄), in a periodic cell of 10.89 by 10.89 Å at 109° (1.12 nm²) that is 25 Å high.", "dft": "Plane-wave PAW DFT in our DFT code, with a cutoff of 510 eV (around which the plane waves fade out), a 3×3 mesh of k-points centred on Γ, Gaussian smearing of 0.2 eV and a dipole correction. Each gas is one molecule in a box, at the same cutoff. Structures were converged on r²SCAN+rVV10's own forces, to 0.03 eV/Å unless a doubt says otherwise, by our optimiser, in which a learned potential only chooses the next point. Each energy is then a single point with a search for lower electronic states, magnetic ones included. The values in rev-vdW-DF2 and RPBE are such single points on r²SCAN+rVV10's structures, and not those methods' own minima or saddles. RPBE has no dispersion term, so can put a state that dispersion binds, as it does a large adsorbed molecule, far too high.", "search": "Paths were searched with the potential PET-MAD (PET-MAD-S 1.6, learned from r²SCAN without spin), with D3(BJ) added. From 4 choices of reacting atoms it relaxed 224 poses with the bonds half made, tried to climb from 32 of them to saddles, and drove the bonds from 20 other starts, and found 34 paths, repeats included. The choices were of these sorts: over one Mo atom; with the molecule's B brought to a Mo atom bonded to ten Mo, and its H to a Mo atom bonded to ten Mo. A second learned potential made 162 further searches for saddles and relaxed 200 poses of the adsorbed gas. The path that is given began as the second potential's proposal. 9 of the lowest paths were then tried in DFT. The record gives one that runs downhill from the gas if there is one, and otherwise the lowest, preferring those without side reactions. Each saddle has a negative curvature in DFT, and was followed down on both sides. A lower path, or another reaction altogether, may exist. Any barrier between the gas and the path's start wasn't searched for in DFT.", "zero_point_terms": "They are harmonic, from the vibrations of 6 atoms at and around the reacting bonds, with all the others held. Each is for r²SCAN+rVV10's own states, and needn't suit a method whose value is between others.", "warnings": "The optimiser's points go through the program's interface for dynamics, which can warn of a trajectory's energy whenever the search jumps to an unrelated structure. A real change of electronic state at a given structure shows against its single point, and is then listed as a doubt."}, "known_errors": ["This sort of step missed our check against measurements. Against 10 barriers from the gas to the dissociation of H₂, CH₄ and NH₃ on elemental metals, derived from experiments, r²SCAN+rVV10 was off by 0.34 eV on average (55% of their mean size), and too low in 9. Of 24 differences over 0.3 eV between those cases, r²SCAN+rVV10 had the right sign in 24, and was off by 0.26 eV (35%) on average. Most of the references are for a rigid face, where ours relaxes. That of H₂ on Ru is on the way in from the gas, where ours is a later saddle. No precursor was checked.", "In 97 random steps of this kind, searched with one potential, a second search with twice the tries found a path more than 0.1 eV lower, or one with no barrier, in 16, where barriers averaged 0.9 eV. Three slower ones hadn't ended, and neither search can find a mechanism that wasn't among its routes.", "On our structures, mostly of non-metals, VASP's single points repeated 133 of r²SCAN+rVV10's barriers to 0.008 eV on average (1% of their mean size), and 159 reaction energies to 0.012 eV (1%). A finer k-mesh moved such values by under 0.01 eV on average (under 1%), and by 0.17 eV at most.", "Energies are electronic ones, extrapolated to no smearing, with no zero-point, thermal or entropy terms and no spin–orbit coupling. They hold for this slab and coverage, and the slab's size wasn't varied for this case."], "reacting_bonds": {"site_and_mechanism": "with the molecule's B brought to a Mo atom bonded to ten Mo, and its H to a Mo atom bonded to ten Mo", "bonds_to_break": ["B65–H67"], "pairs_that_the_search_drew_together": ["B65–Mo52", "H67–Mo64"]}, "outcome": "One saddle was found on the path.", "values": [{"quantity": "barrier", "definition": "The energy of the saddle less that of the path's start.", "eV": {"r²SCAN+rVV10": 0.35, "rev-vdW-DF2": 0.39, "RPBE": 0.35}, "agreement": "The slab's 2 methods with dispersion span 0.04 eV, or 11% of r²SCAN+rVV10's value.", "zero_point_term_to_add_eV": {"r²SCAN+rVV10": -0.1}}, {"quantity": "saddle's energy from the gas", "definition": "The energy of the saddle less that of the reactants apart. It's negative where the saddle lies below the gas's level.", "eV": {"r²SCAN+rVV10": -2.83, "rev-vdW-DF2": -2.58, "RPBE": -2.08}, "agreement": "The slab's 2 methods with dispersion agree on the sign, and span 0.25 eV, or 9% of r²SCAN+rVV10's value. RPBE, without dispersion, has the same sign as r²SCAN+rVV10.", "zero_point_term_to_add_eV": {"r²SCAN+rVV10": -0.04}}, {"quantity": "reverse barrier", "definition": "The energy of the saddle less that of the path's end.", "eV": {"r²SCAN+rVV10": 0.34, "rev-vdW-DF2": 0.31, "RPBE": 0.25}, "agreement": "The slab's 2 methods with dispersion span 0.03 eV, or 9% of r²SCAN+rVV10's value.", "zero_point_term_to_add_eV": {"r²SCAN+rVV10": -0.01}}, {"quantity": "adsorption energy", "definition": "The energy of the path's start less that of the reactants apart. It's negative where the gas binds, before it reacts. Only places near the reacting sites were searched.", "eV": {"r²SCAN+rVV10": -3.18, "rev-vdW-DF2": -2.97, "RPBE": -2.43}, "agreement": "The slab's 2 methods with dispersion agree on the sign, and span 0.21 eV, or 7% of r²SCAN+rVV10's value. RPBE, without dispersion, has the same sign as r²SCAN+rVV10.", "zero_point_term_to_add_eV": {"r²SCAN+rVV10": 0.06}}, {"quantity": "reaction energy", "definition": "The energy of the path's end less that of the reactants apart. It's negative where the step releases energy. The product is the minimum in which this path ends, and may not be the lowest.", "eV": {"r²SCAN+rVV10": -3.17, "rev-vdW-DF2": -2.88, "RPBE": -2.33}, "agreement": "The slab's 2 methods with dispersion agree on the sign, and span 0.29 eV, or 9% of r²SCAN+rVV10's value. RPBE, without dispersion, has the same sign as r²SCAN+rVV10.", "zero_point_term_to_add_eV": {"r²SCAN+rVV10": -0.02}}, {"quantity": "reaction energy to the lowest product found", "definition": "The same equation's energy, to the lowest product of a separate search over sites and conformers, which a learned potential proposed and DFT relaxed. No path to that product was calculated. This case's series take this value. Its route or site, before it relaxed: with the molecule's B brought to a Mo atom bonded to ten Mo, and its H to a Mo atom bonded to ten Mo. In it B65 is bonded to H66, H68, Mo52, Mo63, Mo64 and Mo51; H67 is bonded to Mo64, Mo61 and Mo60.", "eV": {"r²SCAN+rVV10": -3.49, "rev-vdW-DF2": -3.18, "RPBE": -2.63}, "agreement": "The slab's 2 methods with dispersion agree on the sign, and span 0.31 eV, or 9% of r²SCAN+rVV10's value. RPBE, without dispersion, has the same sign as r²SCAN+rVV10."}], "rate_constants": {"about": "log₁₀ of rates in s⁻¹ over one saddle at one site, by harmonic transition-state theory. Each takes its method's energies, and r²SCAN+rVV10's quantum vibrations of the atoms that the zero-point terms cover, with those under 50 cm⁻¹ raised to that. The spread is that of the methods with dispersion. It isn't the whole error, since tunnelling, other paths, anharmonic motion and the other atoms' entropy are left out. None is given where a barrier is too low for the theory, or from a molecule that the method binds by under 3kT. They haven't been checked against measurements, and aren't rates of growth or etching.", "tables": [{"of": "From the path's start over the saddle. The molecule can desorb instead, so this doesn't rank gases by how readily they react.", "rates": [{"celsius": 100, "log10_per_second": {"r²SCAN+rVV10": 9.6, "rev-vdW-DF2": 9.1, "RPBE": 9.6}, "spread_in_decades": 0.5}, {"celsius": 200, "log10_per_second": {"r²SCAN+rVV10": 10.5, "rev-vdW-DF2": 10.1, "RPBE": 10.5}, "spread_in_decades": 0.4}, {"celsius": 300, "log10_per_second": {"r²SCAN+rVV10": 11.1, "rev-vdW-DF2": 10.7, "RPBE": 11.1}, "spread_in_decades": 0.4}, {"celsius": 400, "log10_per_second": {"r²SCAN+rVV10": 11.5, "rev-vdW-DF2": 11.2, "RPBE": 11.5}, "spread_in_decades": 0.3}]}, {"of": "Backwards from the path's end over the saddle.", "rates": [{"celsius": 100, "log10_per_second": {"r²SCAN+rVV10": 8.4, "rev-vdW-DF2": 8.8, "RPBE": 9.6}, "spread_in_decades": 0.4}, {"celsius": 200, "log10_per_second": {"r²SCAN+rVV10": 9.4, "rev-vdW-DF2": 9.7, "RPBE": 10.3}, "spread_in_decades": 0.3}, {"celsius": 300, "log10_per_second": {"r²SCAN+rVV10": 10.0, "rev-vdW-DF2": 10.3, "RPBE": 10.8}, "spread_in_decades": 0.3}, {"celsius": 400, "log10_per_second": {"r²SCAN+rVV10": 10.5, "rev-vdW-DF2": 10.7, "RPBE": 11.1}, "spread_in_decades": 0.2}]}]}, "notes": ["In the potential, 2 of the 34 paths that were found reached the product with no saddle."], "states": {"about": "All of these are r²SCAN+rVV10's, unless a key names another method. An atom's number is its place in the cell, and a bonded neighbour is any atom within about 1.3 times the sum of the covalent radii, which at a saddle can be a mere contact. Energies count from the surface before the step, with any arriving gas far away. An imaginary wavenumber is from DFT's curvature along a direction that the optimiser's model gave, so its size is a lower limit. Stiff vibrations are the harmonic ones above 1300 cm⁻¹, of the atoms around the reacting bonds alone. Where a molecule has no bound empty level, its LUMO is a state of its box. A d band's centre is taken from 10 eV below the Fermi level to 5 eV above. The dipole is the whole cell's, and is positive where its positive end is on top.", "in_order": [{"state": "the surface before the step", "is": "a minimum", "bonded_neighbours_Å": {"Mo52": "10 Mo at 2.65 to 3.14", "Mo64": "10 Mo at 2.65 to 3.15"}, "bader_charges_e": {"Mo52": -0.07, "Mo64": -0.07}, "work_function_eV": 4.74, "d_band_centres_from_the_fermi_level_eV": {"Mo52": -0.34, "Mo64": -0.34}, "dipole_e_Å": 0.08}, {"state": "the arriving gas", "is": "a molecule of BH₃", "lengths_Å": {"B65–H67": 1.19}, "stiff_vibrations_per_cm": [2562, 2691, 2692], "bonded_neighbours_Å": {"B65": "H67 1.19, H68 1.19, H66 1.19", "H67": "B65 1.19"}, "bader_charges_e": {"B65": 1.94, "H67": -0.65}, "homo_lumo_gap_eV": {"r²SCAN+rVV10": 6.27}}, {"state": "the path's start", "is": "a minimum", "energy_eV": -3.18, "lengths_Å": {"B65–H67": 1.26, "B65–Mo52": 2.3, "H67–Mo64": 3.69}, "stiff_vibrations_per_cm": [1915, 2073, 2111], "bonded_neighbours_Å": {"Mo52": "H67 2.04, B65 2.30, 10 Mo at 2.68 to 3.14", "Mo64": "10 Mo at 2.64 to 3.15", "B65": "H66 1.26, H67 1.26, H68 1.28, Mo56 2.29, Mo53 2.30, Mo52 2.30", "H67": "B65 1.26, Mo52 2.04"}, "bader_charges_e": {"Mo52": 0.19, "Mo64": -0.07, "B65": 0.96, "H67": -0.58, "sum over the atoms from the gas": -0.77}, "work_function_eV": 4.67, "dipole_e_Å": 0.11, "other_bonds_since_the_reactants": "Mo52–H67, Mo53–B65, Mo53–H66, Mo56–B65 and Mo56–H68 formed"}, {"state": "the saddle", "is": "a saddle", "energy_eV": -2.83, "lengths_Å": {"B65–H67": 1.79, "B65–Mo52": 2.31, "H67–Mo64": 2.69}, "imaginary_wavenumber_per_cm": 662, "stiff_vibrations_per_cm": [1340, 1377, 1854, 2560], "bonded_neighbours_Å": {"Mo52": "H67 1.89, B65 2.31, 10 Mo at 2.68 to 3.18", "Mo64": "10 Mo at 2.65 to 3.14", "B65": "H68 1.20, H66 1.30, Mo53 2.23, Mo52 2.31, Mo56 2.58", "H67": "Mo52 1.89, Mo49 2.00"}, "bader_charges_e": {"Mo52": 0.21, "Mo64": 0.0, "B65": 0.61, "H67": -0.39, "sum over the atoms from the gas": -0.94}, "work_function_eV": 4.74, "dipole_e_Å": 0.07, "other_bonds_since_the_reactants": "Mo49–H67, Mo53–B65, Mo53–H66 and Mo56–B65 formed"}, {"state": "the path's end", "is": "a minimum", "energy_eV": -3.17, "lengths_Å": {"B65–H67": 2.6, "B65–Mo52": 2.19, "H67–Mo64": 1.91}, "stiff_vibrations_per_cm": [2194, 2370], "bonded_neighbours_Å": {"Mo52": "H67 1.99, B65 2.19, 10 Mo at 2.71 to 3.21", "Mo64": "H67 1.91, 10 Mo at 2.65 to 3.18", "B65": "H68 1.23, H66 1.25, Mo53 2.13, Mo52 2.19, Mo56 2.57, Mo49 2.80", "H67": "Mo64 1.91, Mo52 1.99, Mo49 2.01"}, "bader_charges_e": {"Mo52": 0.31, "Mo64": 0.08, "B65": 0.44, "H67": -0.46, "sum over the atoms from the gas": -1.18}, "work_function_eV": 4.66, "dipole_e_Å": 0.11, "other_bonds_since_the_reactants": "Mo49–B65, Mo49–H67, Mo52–H67, Mo53–B65, Mo53–H66 and Mo56–B65 formed"}]}, "structures": {"about": "Positions in Å of the reacting groups and the atoms that hold them, with the vacuum along +z. The slab is periodic in its plane, so two bonded atoms may be printed a cell apart. The minima and saddles are r²SCAN+rVV10's.", "the path's start": "Mo49 3.57 5.17 12.58; Mo52 4.52 2.58 12.63; Mo53 6.33 5.15 12.63; Mo56 7.33 2.52 12.64; Mo64 1.81 2.57 12.59; B65 5.95 3.50 14.18; H66 6.09 4.68 14.60; H67 4.88 2.97 14.60; H68 6.95 2.78 14.54", "the saddle": "Mo49 3.59 5.12 12.65; Mo52 4.53 2.54 12.61; Mo53 6.38 5.13 12.61; Mo56 7.24 2.58 12.65; Mo64 1.79 2.57 12.59; B65 5.60 3.81 14.22; H66 5.76 5.08 14.41; H67 3.83 3.64 13.98; H68 5.56 3.34 15.32", "the path's end": "Mo49 3.63 5.15 12.64; Mo52 4.52 2.54 12.68; Mo53 6.38 5.16 12.64; Mo56 7.28 2.56 12.60; Mo64 1.77 2.56 12.59; B65 5.61 3.81 14.10; H66 6.11 4.82 14.64; H67 3.06 3.50 13.63; H68 5.11 2.93 14.80"}, "run_times": ["search for the step's paths with the learned potential PET-MAD and D3(BJ) (68 atoms): 577 s on 16 vCPUs (Intel Xeon).", "first guesses at the step's saddles with the learned potential PET-MAD and D3(BJ) (68 atoms): 201 s on 16 vCPUs (Intel Xeon).", "searches for saddles and their ends with a learned potential, and not DFT, 3 runs (68 atoms): 18 to 41 s each on one shared H100.", "turning groups about their bonds, with no energies: 1 s on 4 vCPUs (AMD EPYC).", "relaxations with a learned potential, and not DFT, 2 runs (68 atoms): 19 to 29 s each on one shared H100.", "checks of the proposed structures with the learned potential PET-MAD and D3(BJ), 2 runs (68 atoms): 20 to 43 s each on 8 vCPUs (AMD EPYC, Intel Xeon).", "r²SCAN+rVV10 relaxation in our DFT code, with the learned potential PET-MAD choosing the steps, 9 runs (64 to 68 atoms): 136 to 676 s each on 16 vCPUs (AMD EPYC, AMD EPYC 9755, Intel Xeon).", "r²SCAN+rVV10 single point in our DFT code, with a search for lower electronic states, 12 runs (64 to 68 atoms): 461 to 1,780 s each on 16 vCPUs (AMD EPYC, AMD EPYC 9755, Intel Xeon).", "r²SCAN+rVV10 relaxation of a molecule in our DFT code, with the learned potential PET-MAD choosing the steps (4 atoms): 14 s on 8 vCPUs (AMD EPYC).", "r²SCAN+rVV10 single point of a molecule in our DFT code, with a search for lower electronic states (4 atoms): 16 s on 8 vCPUs (AMD EPYC).", "r²SCAN+rVV10 search for saddles and their ends in our DFT code, with the learned potential PET-MAD choosing the steps (68 atoms): 4,277 s on 16 vCPUs (AMD EPYC).", "search for the lowest product with the learned potential PET-MAD and D3(BJ) (68 atoms): 175 s on 16 vCPUs (Intel Xeon).", "rev-vdW-DF2 single point in our DFT code, with a search for lower electronic states, 2 runs (64 to 68 atoms): 246 to 448 s each on 16 vCPUs (AMD EPYC, Intel Xeon).", "RPBE single point in our DFT code, with a search for lower electronic states, 2 runs (64 to 68 atoms): 235 to 319 s each on 16 vCPUs (AMD EPYC).", "rev-vdW-DF2 single point of a molecule in our DFT code, with a search for lower electronic states (4 atoms): 22 s on 8 vCPUs (AMD EPYC 9755).", "RPBE single point of a molecule in our DFT code, with a search for lower electronic states (4 atoms): 10 s on 8 vCPUs (AMD EPYC 9755).", "rev-vdW-DF2 single points on 3 structures in our DFT code, with a search for lower electronic states (68 atoms): 922 s on 16 vCPUs (AMD EPYC).", "RPBE single points on 3 structures in our DFT code, with a search for lower electronic states (68 atoms): 1,657 s on 16 vCPUs (Intel Xeon).", "r²SCAN+rVV10 force constants by finite differences in our DFT code, 4 runs (64 to 68 atoms): 388 to 2,636 s each on 16 vCPUs (AMD EPYC, AMD EPYC 9755, Intel Xeon).", "r²SCAN+rVV10 force constants by finite differences in our DFT code (4 atoms): 91 s on 8 vCPUs (AMD EPYC 9755)."]}